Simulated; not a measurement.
{"material": "amorphous Al₆₈P₁₄Si₁₁B₇ oxide", "nominal_atomic_percent": {"Al": 25.23, "B": 2.6, "O": 62.89, "P": 5.19, "Si": 4.08}, "how_its_cells_were_made": "The learned potential PET-MAD-S 1.6 cooled 6 melts of about 101 atoms (starting temperature 3300 to 3800 K) at 92 to 110 K/ps, with its pressure corrected to DFT's, to 45% of their starting temperature, and then to 300 K in a few ps. VASP, in r²SCAN+rVV10 without spin, then relaxed each glass's atoms and volume at 0 K. Springs kept the hot anions from pairing. So fast a quench leaves more disorder than a real glass has, and the composition may really crystallise or unmix.", "cells": 6, "density": {"method": "The volume that VASP's r²SCAN+rVV10 gave after the learned potential's quench.", "known_error": "It was 4% from the measured density (root mean square) in 45 oxide glasses and dense films.", "g_per_cm3": 2.78}, "thermal_conductivity": {"method": "Calculated by the harmonic theory of Allen and Feldman, in r²SCAN+rVV10 without spin, by our plane-wave PAW DFT code. That relaxed each cell's atoms again at its volume, to 0.003 eV/Å, and found its force constants by perturbation theory, at 500 eV and Γ. They were interpolated to 4×4×4 wavevectors, with the long-ranged forces of the Born charges. A mode's diffusivity sums its couplings to the others by the heat flux, and we gave that sum's delta function a Gaussian's standard deviation of 1.5 to 1.6 meV, which is four spacings of the lower half of the modes. The modes have Bose–Einstein statistics, and the structure is frozen at every temperature. Anharmonicity, the long free paths of sound waves, any electrons' heat and a film's interfaces are left out.", "known_error": "It usually reads low, and it failed its check on films. For about 55 bulk oxide glasses at room temperature, it gave a median 0.8 of the measured value, and 0.65 to 1.1 for eight in ten. About a quarter of those were measured as diffusivities, which we multiplied by our own heat capacities. For 19 oxide and nitride films the median was 0.8 too, but that range was 0.5 to 1.6, and it predicted the changes between one laboratory's films no better than assuming none. In–Zn and In–Ga–Zn oxides read 0.45 to 0.75, and no oxide of Hf or Zr could be checked. Other temperatures are nearly unchecked, and the cold values can be much lower still, as Si₃N₄'s was at 100 K.", "numerical_tests": "In tests on three to fourteen oxide cells each, other k-points, a higher cutoff or HSE06 moved the value at 300 K by under 2%. Twice the atoms moved Al₂O₃'s by 2%, and SiO₂'s by −1 ± 8%. VASP's force constants, with our own sum, agreed within 3% in two cells.", "at_300_k_w_per_m_k": 1.07, "its_standard_error_over_the_cells": 0.03, "by_cell_at_300_k_w_per_m_k": {"1": 1.19, "2": 1.05, "3": 0.948, "4": 1.04, "5": 1.12, "6": 1.1}, "thermal_diffusivity_at_300_k_mm2_per_s": 0.5, "by_temperature_w_per_m_k": {"100 K": 0.466, "150 K": 0.693, "200 K": 0.861, "250 K": 0.983, "300 K": 1.07, "400 K": 1.19, "500 K": 1.26, "600 K": 1.31}}, "minimum_thermal_conductivity": {"method": "Cahill and Pohl's formula, for comparison, with the speeds of sound from Voigt's averages of VASP's r²SCAN+rVV10 elastic constants. For those a learned potential proposed how the ions follow a strain.", "known_error": "For about 75 oxides and nitrides, the value at 300 K was a median 1.0 times the measured one, and 0.7 to 1.6 for eight in ten. Such cells' Young's moduli average about a fifth under the measured ones, so the speeds are probably a tenth low.", "longitudinal_and_transverse_speeds_km_per_s": [6.77, 3.82], "at_300_k_w_per_m_k": 1.3, "at_high_temperature_w_per_m_k": 1.5}, "thermodynamics": {"method": "Our harmonic sums over the same r²SCAN+rVV10 modes of our DFT code, at constant volume.", "known_error": "They weren't checked against measurements. They leave out anharmonicity, expansion, the glass transition and the configurational entropy.", "heat_capacity_j_per_g_k": {"100 K": 0.248, "150 K": 0.412, "200 K": 0.555, "250 K": 0.674, "300 K": 0.771, "400 K": 0.913, "500 K": 1.01, "600 K": 1.07}, "vibrational_entropy_at_300_k_j_per_k_and_mole_of_atoms": 13.6, "zero_point_energy_mev_per_atom": 98.8}, "vibrations": {"method": "Our sums over the same harmonic r²SCAN+rVV10 modes and Allen–Feldman diffusivities of our DFT code, with the cells pooled. A participation ratio is 1 where all atoms share a mode's energy equally.", "known_error": "They weren't checked against measurements. In four cells of various glasses, VASP's wavenumbers agreed within about 5 cm⁻¹ (root mean square). So small a cell describes the lowest band poorly, and overstates a localised mode's participation ratio.", "columns": ["per cent of the modes", "their mean diffusivity in mm²/s", "per cent of the conductivity at 300 K", "their mean participation ratio at Γ", "per cent of the infrared intensity at Γ, by the Born charges of every cell"], "by_wavenumber_per_cm": {"0 to 100": [3.9, 0.975, 12.1, 0.39, 0.3], "100 to 200": [11.7, 0.681, 24.8, 0.48, 1.2], "200 to 300": [13.1, 0.582, 21.9, 0.47, 2.9], "300 to 400": [13.1, 0.487, 16.5, 0.46, 6.5], "400 to 500": [10.9, 0.4, 9.8, 0.45, 8.8], "500 to 600": [9.8, 0.34, 6.3, 0.4, 9.7], "600 to 700": [9.7, 0.301, 4.5, 0.35, 13.0], "700 to 800": [8.0, 0.236, 2.3, 0.29, 12.2], "800 to 900": [4.7, 0.192, 0.9, 0.15, 9.5], "900 to 1000": [3.8, 0.091, 0.3, 0.08, 5.7], "1000 to 1100": [4.4, 0.101, 0.2, 0.08, 9.6], "1100 to 1200": [4.0, 0.157, 0.2, 0.09, 11.4], "1200 to 1300": [1.7, 0.16, 0.1, 0.06, 4.2], "1300 to 1400": [0.4, 0.042, 0.0, 0.03, 1.5], "1400 to 1500": [0.5, 0.057, 0.0, 0.02, 2.5], "1500 to 1600": [0.2, 0.059, 0.0, 0.02, 1.1]}}, "dielectric_response": {"method": "Perturbation theory in r²SCAN+rVV10 by our DFT code, on a shifted 2×2×2 mesh, with the ions' part from the harmonic modes at Γ. One soft mode can dominate that part in a cell, so these are medians over every cell.", "known_error": "These weren't themselves checked against measurements. In 356 oxide cells both constants were a median 2% above those of a method in VASP, whose static constant erred by about 25% against measured oxides. That one was 1.6 to 1.8 times too high for five of nine films with much La or Zr, and only 0.4 to 0.6 of the four highest measured constants, those of Nb₂O₅, SrTa₂O₆, LaLuO₃ and a bismuth borate.", "electronic_dielectric_constant": 2.54, "static_dielectric_constant": 6.48, "mean_born_charges_e": {"Al": 2.77, "B": 2.19, "O": -1.7, "P": 3.53, "Si": 3.15}}, "run_times": ["r²SCAN+rVV10 relaxation, perturbation theory with a field and Allen–Feldman sums in our DFT code, 6 runs (97 to 103 atoms): 326 to 443 s each on 16 vCPUs (AMD EPYC)."]}